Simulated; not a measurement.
{"series": "Responses to fields and strains: AlN with 4 Zn on cation sites and 4 X on cation sites, in a cell of 48 formula units, as a film at -3% strain", "what_changes": "the element X", "about": "These values are gathered from the members' own records, and the series may have further members that aren't given here. A pair of members is compared in the methods that have both. The methods disagree on it if two put it in opposite orders, each by more than any stated margin, and it's otherwise too close to tell if one is within that margin. Signs are counted likewise. A percentage is null where the mean size is within the margin. Agreement between methods doesn't show that they're right.", "quantities": [{"quantity": "the wurtzite phase's static permittivity along c", "methods_and_checks": ["DFT, for one domain at 0 K, from structures that the learned potential PET-MAD proposed. Each functional has its own relaxations. Against measurements, the static permittivity of stress-free cells in r²SCAN+rVV10 had errors of −35 to +15% (9 values) in AlN and its alloys."], "members": [{"member": "Ti", "r²SCAN+rVV10": 10.41, "r²SCAN": 10.46, "PBEsol": 11.14, "LDA": 10.87}, {"member": "Zr", "r²SCAN+rVV10": 10.85, "r²SCAN": 10.92, "PBEsol": 11.62, "LDA": 11.33}, {"member": "Hf", "r²SCAN+rVV10": 10.46, "r²SCAN": 10.52, "PBEsol": 11.16, "LDA": 10.87}, {"member": "Si", "r²SCAN+rVV10": 9.05, "r²SCAN": 9.1, "PBEsol": 9.67, "LDA": 9.41}], "agreement": {"margin": 0.05, "all methods": {"on_each_member's_sign": {"agree": 4, "disagree": 0}, "on_each_pair's_order": {"agree": 5, "disagree": 0, "too_close_to_tell": 1}}, "r²SCAN against r²SCAN+rVV10": {"on_each_member's_sign": {"agree": 4, "disagree": 0}, "on_each_pair's_order": {"agree": 5, "disagree": 0, "too_close_to_tell": 1}, "mean_difference": 0.0575, "mean_absolute_difference_as_percent_of_the_mean_size": 0.6, "mean_absolute_difference_in_changes_between_members_as_percent_of_their_mean_size": 1.3}, "PBEsol against r²SCAN+rVV10": {"on_each_member's_sign": {"agree": 4, "disagree": 0}, "on_each_pair's_order": {"agree": 5, "disagree": 0, "too_close_to_tell": 1}, "mean_difference": 0.705, "mean_absolute_difference_as_percent_of_the_mean_size": 6.9, "mean_absolute_difference_in_changes_between_members_as_percent_of_their_mean_size": 8.8}, "LDA against r²SCAN+rVV10": {"on_each_member's_sign": {"agree": 4, "disagree": 0}, "on_each_pair's_order": {"agree": 5, "disagree": 0, "too_close_to_tell": 1}, "mean_difference": 0.427, "mean_absolute_difference_as_percent_of_the_mean_size": 4.2, "mean_absolute_difference_in_changes_between_members_as_percent_of_their_mean_size": 7.5}}}, {"quantity": "the wurtzite phase's e33, in C/m²", "methods_and_checks": ["DFT, for one domain at 0 K, from structures that the learned potential PET-MAD proposed. Each functional has its own relaxations. Against measurements, the constants e of stress-free cells in r²SCAN+rVV10 had errors of −13 to +24% (14 values) in AlN and its alloys."], "members": [{"member": "Ti", "r²SCAN+rVV10": 1.09, "r²SCAN": 1.04, "PBEsol": 1.15, "LDA": 1.22}, {"member": "Zr", "r²SCAN+rVV10": 1.23, "r²SCAN": 1.18, "PBEsol": 1.31, "LDA": 1.38}, {"member": "Hf", "r²SCAN+rVV10": 1.24, "r²SCAN": 1.19, "PBEsol": 1.31, "LDA": 1.38}, {"member": "Si", "r²SCAN+rVV10": 0.92, "r²SCAN": 0.87, "PBEsol": 0.97, "LDA": 1.04}], "agreement": {"margin": 0.015, "all methods": {"on_each_member's_sign": {"agree": 4, "disagree": 0}, "on_each_pair's_order": {"agree": 5, "disagree": 0, "too_close_to_tell": 1}}, "r²SCAN against r²SCAN+rVV10": {"on_each_member's_sign": {"agree": 4, "disagree": 0}, "on_each_pair's_order": {"agree": 5, "disagree": 0, "too_close_to_tell": 1}, "mean_difference": -0.05, "mean_absolute_difference_as_percent_of_the_mean_size": 4.5, "mean_absolute_difference_in_changes_between_members_as_percent_of_their_mean_size": 0.0}, "PBEsol against r²SCAN+rVV10": {"on_each_member's_sign": {"agree": 4, "disagree": 0}, "on_each_pair's_order": {"agree": 5, "disagree": 0, "too_close_to_tell": 1}, "mean_difference": 0.065, "mean_absolute_difference_as_percent_of_the_mean_size": 5.8, "mean_absolute_difference_in_changes_between_members_as_percent_of_their_mean_size": 9.1}, "LDA against r²SCAN+rVV10": {"on_each_member's_sign": {"agree": 4, "disagree": 0}, "on_each_pair's_order": {"agree": 5, "disagree": 0, "too_close_to_tell": 1}, "mean_difference": 0.135, "mean_absolute_difference_as_percent_of_the_mean_size": 12.1, "mean_absolute_difference_in_changes_between_members_as_percent_of_their_mean_size": 9.1}}}, {"quantity": "the wurtzite phase's d33 with its plane clamped, in pm/V", "methods_and_checks": ["DFT, for one domain at 0 K, from structures that the learned potential PET-MAD proposed. Each functional has its own relaxations. Against measurements, the constants d of stress-free cells in r²SCAN+rVV10 had errors of −22 to +28% (9 values) in AlN and its alloys."], "members": [{"member": "Ti", "r²SCAN+rVV10": 2.62, "r²SCAN": 2.51, "PBEsol": 2.95, "LDA": 2.98}, {"member": "Zr", "r²SCAN+rVV10": 3.07, "r²SCAN": 2.96, "PBEsol": 3.51, "LDA": 3.54}, {"member": "Hf", "r²SCAN+rVV10": 3.08, "r²SCAN": 2.97, "PBEsol": 3.5, "LDA": 3.51}, {"member": "Si", "r²SCAN+rVV10": 1.97, "r²SCAN": 1.88, "PBEsol": 2.24, "LDA": 2.27}], "agreement": {"margin": 0.05, "all methods": {"on_each_member's_sign": {"agree": 4, "disagree": 0}, "on_each_pair's_order": {"agree": 5, "disagree": 0, "too_close_to_tell": 1}}, "r²SCAN against r²SCAN+rVV10": {"on_each_member's_sign": {"agree": 4, "disagree": 0}, "on_each_pair's_order": {"agree": 5, "disagree": 0, "too_close_to_tell": 1}, "mean_difference": -0.105, "mean_absolute_difference_as_percent_of_the_mean_size": 3.9, "mean_absolute_difference_in_changes_between_members_as_percent_of_their_mean_size": 1.6}, "PBEsol against r²SCAN+rVV10": {"on_each_member's_sign": {"agree": 4, "disagree": 0}, "on_each_pair's_order": {"agree": 5, "disagree": 0, "too_close_to_tell": 1}, "mean_difference": 0.365, "mean_absolute_difference_as_percent_of_the_mean_size": 13.6, "mean_absolute_difference_in_changes_between_members_as_percent_of_their_mean_size": 15.9}, "LDA against r²SCAN+rVV10": {"on_each_member's_sign": {"agree": 4, "disagree": 0}, "on_each_pair's_order": {"agree": 5, "disagree": 0, "too_close_to_tell": 1}, "mean_difference": 0.39, "mean_absolute_difference_as_percent_of_the_mean_size": 14.5, "mean_absolute_difference_in_changes_between_members_as_percent_of_their_mean_size": 15.3}}}, {"quantity": "the wurtzite phase's thickness coupling kt², in %", "methods_and_checks": ["DFT, for one domain at 0 K, from structures that the learned potential PET-MAD proposed. Each functional has its own relaxations. Against measurements, the coupling of stress-free cells in r²SCAN+rVV10 had errors of −4 to +94% (7 values) in AlN and its alloys."], "members": [{"member": "Ti", "r²SCAN+rVV10": 3.0, "r²SCAN": 2.7, "PBEsol": 3.3, "LDA": 3.6}, {"member": "Zr", "r²SCAN+rVV10": 3.8, "r²SCAN": 3.5, "PBEsol": 4.3, "LDA": 4.7}, {"member": "Hf", "r²SCAN+rVV10": 3.9, "r²SCAN": 3.6, "PBEsol": 4.4, "LDA": 4.8}, {"member": "Si", "r²SCAN+rVV10": 2.2, "r²SCAN": 2.0, "PBEsol": 2.5, "LDA": 2.8}], "agreement": {"margin": 0.15, "all methods": {"on_each_member's_sign": {"agree": 4, "disagree": 0}, "on_each_pair's_order": {"agree": 5, "disagree": 0, "too_close_to_tell": 1}}, "r²SCAN against r²SCAN+rVV10": {"on_each_member's_sign": {"agree": 4, "disagree": 0}, "on_each_pair's_order": {"agree": 5, "disagree": 0, "too_close_to_tell": 1}, "mean_difference": -0.275, "mean_absolute_difference_as_percent_of_the_mean_size": 8.5, "mean_absolute_difference_in_changes_between_members_as_percent_of_their_mean_size": 5.1}, "PBEsol against r²SCAN+rVV10": {"on_each_member's_sign": {"agree": 4, "disagree": 0}, "on_each_pair's_order": {"agree": 5, "disagree": 0, "too_close_to_tell": 1}, "mean_difference": 0.4, "mean_absolute_difference_as_percent_of_the_mean_size": 12.4, "mean_absolute_difference_in_changes_between_members_as_percent_of_their_mean_size": 13.6}, "LDA against r²SCAN+rVV10": {"on_each_member's_sign": {"agree": 4, "disagree": 0}, "on_each_pair's_order": {"agree": 5, "disagree": 0, "too_close_to_tell": 1}, "mean_difference": 0.75, "mean_absolute_difference_as_percent_of_the_mean_size": 23.3, "mean_absolute_difference_in_changes_between_members_as_percent_of_their_mean_size": 20.3}}}, {"quantity": "the wurtzite phase's C33, in GPa", "methods_and_checks": ["DFT, for one domain at 0 K, from structures that the learned potential PET-MAD proposed. Each functional has its own relaxations. Against measurements, the stiffness of stress-free cells in r²SCAN+rVV10 had errors of −16 to +14% (19 values) in AlN and its alloys."], "members": [{"member": "Ti", "r²SCAN+rVV10": 417.0, "r²SCAN": 415.0, "PBEsol": 389.0, "LDA": 408.0}, {"member": "Zr", "r²SCAN+rVV10": 401.0, "r²SCAN": 399.0, "PBEsol": 372.0, "LDA": 391.0}, {"member": "Hf", "r²SCAN+rVV10": 402.0, "r²SCAN": 400.0, "PBEsol": 374.0, "LDA": 392.0}, {"member": "Si", "r²SCAN+rVV10": 466.0, "r²SCAN": 462.0, "PBEsol": 435.0, "LDA": 457.0}], "agreement": {"margin": 1.5, "all methods": {"on_each_member's_sign": {"agree": 4, "disagree": 0}, "on_each_pair's_order": {"agree": 5, "disagree": 0, "too_close_to_tell": 1}}, "r²SCAN against r²SCAN+rVV10": {"on_each_member's_sign": {"agree": 4, "disagree": 0}, "on_each_pair's_order": {"agree": 5, "disagree": 0, "too_close_to_tell": 1}, "mean_difference": -2.5, "mean_absolute_difference_as_percent_of_the_mean_size": 0.6, "mean_absolute_difference_in_changes_between_members_as_percent_of_their_mean_size": 2.9}, "PBEsol against r²SCAN+rVV10": {"on_each_member's_sign": {"agree": 4, "disagree": 0}, "on_each_pair's_order": {"agree": 5, "disagree": 0, "too_close_to_tell": 1}, "mean_difference": -29.0, "mean_absolute_difference_as_percent_of_the_mean_size": 6.9, "mean_absolute_difference_in_changes_between_members_as_percent_of_their_mean_size": 4.8}, "LDA against r²SCAN+rVV10": {"on_each_member's_sign": {"agree": 4, "disagree": 0}, "on_each_pair's_order": {"agree": 5, "disagree": 0, "too_close_to_tell": 1}, "mean_difference": -9.5, "mean_absolute_difference_as_percent_of_the_mean_size": 2.3, "mean_absolute_difference_in_changes_between_members_as_percent_of_their_mean_size": 1.9}}}]}